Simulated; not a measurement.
{"formula": "CaY5Mg4", "space_group": "P4/mmm", "property": "relaxed structure and formation energy", "method": {"name": "r²SCAN", "program": "dft", "known_error": "On alloys and other crystals with few anions or none in our tests, it missed measured formation enthalpies by 0.05 eV per atom and volumes by 1.5% on average. Its competing phases and elements may have used any of our builds. Put on one zero, their energies agreed within 0.13 meV per atom in nine of ten, but about one magnetic run in fifty ended in another state."}, "notes": ["A learned potential took the relaxation's first steps, and DFT finished it. No distortion of lower symmetry was looked for, except any that an order of spins or orbitals brings, so the crystal may be unstable against one.", "The hull is built from a list of measured and predicted phases of these elements, in the same method. Most of those were relaxed by a learned potential and then loosely by DFT, which in a few left the potential's cell as it was.", "In our tests the cohesive energies of 22 transition metals missed by 0.4 eV per atom on average, and a compound carries its elements' errors in proportion.", "The states at the Fermi level are averaged over about 0.1 eV.", "A label such as Y1 counts that element's sites, in the structure's order.", "The formation energy is relative to fcc Ca, hcp Y (ferromagnetic in r²SCAN, unlike the real metal; the moments lower that metal by about 40 meV per Y atom) and hcp Mg.", "Our list of phases has no other structure of this formula, so none was compared."], "caution": "Some of these results are doubtful; see the notes after them.", "structure": {"cell": {"a": 3.802, "c": 20.564}, "sites": [["Ca", "1a", 0, 0, 0], ["Y", "1d", 0.5, 0.5, 0.5], ["Y", "2h", 0.5, 0.5, 0.1311], ["Y", "2h", 0.5, 0.5, 0.3135], ["Mg", "2g", 0, 0, 0.2218], ["Mg", "2g", 0, 0, 0.4064]], "relaxed_in": "r²SCAN", "before_relaxation": {"source": "a calculated one from the Alexandria database", "space_group": "P4/mmm", "cell": {"a": 3.802, "c": 20.323}, "sites": [["Ca", "1a", 0, 0, 0], ["Y", "1d", 0.5, 0.5, 0.5], ["Y", "2h", 0.5, 0.5, 0.131], ["Y", "2h", 0.5, 0.5, 0.3129], ["Mg", "2g", 0, 0, 0.2215], ["Mg", "2g", 0, 0, 0.4064]]}}, "values": {"formation_energy_eV_per_atom": -0.06, "energy_above_hull_meV_per_atom": 30, "cohesive_energy_eV_per_atom": 3.01, "band_gap_eV": 0.0, "states_at_fermi_level_per_eV_per_atom": 0.9, "unenhanced_sommerfeld_coefficient_mJ_per_K2_per_mol_of_atoms": 2.13, "density_g_per_cm3": 3.25, "volume_Å3_per_atom": 29.72, "magnetic_order": "ferrimagnetic", "kind_of_order_is_decided_in_this_method": false, "net_moment_μB_per_formula_unit": 0.13, "dimensions_of_bonding": 3, "is_polar": false, "nearest_neighbours_Å": {"Y–Mg": 3.27, "Ca–Ca": 3.8}, "neighbours": {"Ca": "4 Ca at 3.80 Å and 8 Y at 3.81 Å [cuboctahedron]", "Y1": "8 Mg at 3.31 Å and 6 Y (4 at 3.80 and 2 at 3.83 Å)", "Y2": "4 Mg at 3.27 Å, 5 Y (1 at 3.75 and 4 at 3.80 Å) and 4 Ca at 3.81 Å", "Y3": "8 Mg (4 at 3.28 and 4 at 3.30 Å) and 6 Y (1 at 3.75, 4 at 3.80 and 1 at 3.83 Å)", "Mg1": "8 Y (4 at 3.27 and 4 at 3.28 Å) [cube]", "Mg2": "8 Y (4 at 3.30 and 4 at 3.31 Å)"}, "shortest_distances_of_other_pairs_Å": {"Mg–Mg": 3.8}, "lowest_mixture_of_other_formulas": [{"formula": "YMg", "space_group": "Pm-3m", "share_of_atoms": 0.8, "formation_energy_eV_per_atom": -0.112, "structure_is_from": "the Materials Project"}, {"formula": "Ca", "share_of_atoms": 0.1}, {"formula": "Y", "share_of_atoms": 0.1}], "energy_above_that_mixture_meV_per_atom": 30}, "notes_on_the_results": {"notes": ["Another order lies about as low in the rougher runs, and the net moment is small, so the kind of order isn't decided.", "DFT often gives a metal weak moments that the real one lacks, so this one's may not be real."]}, "run_times": {"relaxation_and_ground_state": ["The learned potential PET-MAD, first guess at the structure, which DFT may not use (10 atoms): 14 s on 4 vCPUs (AMD EPYC).", "r²SCAN single point, 9 runs (10 atoms): from 11 s (128 k-points, light settings) to 42 s (128 k-points, spin-polarised, light settings) on 4 vCPUs (AMD EPYC), summing to 4.3 min.", "r²SCAN single point, 14 runs (spin-polarised): from 15 s (20 atoms, 81 k-points, light settings) to 1.8 min (20 atoms, 200 k-points) on 16 vCPUs, summing to 8.8 min.", "r²SCAN relaxation (10 atoms, 128 k-points, spin-polarised, 4 steps): 30 s on 16 vCPUs (AMD EPYC).", "r²SCAN single point with band energies (20 atoms, 200 k-points, bands at 105 k-points, spin-polarised): 2.2 min on 16 vCPUs (Intel Xeon).", "Together these used 3.4 vCPU-hours."]}}